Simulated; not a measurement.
{"molecule": "TaHCl2", "what": "The cross section and rate for the ionisation of dichlorohydridotantalum by electrons, with its polarisability, in the gas", "formula": "HCl2Ta", "about": "Each species is calculated as one molecule in vacuum, in its lowest form found. Molecules are chosen to fill series, and some have never been made.", "series": ["The ions of MHCl2, in the gas", "The ions of TaCl2X, in the gas", "The ions of TaHₙCl2, in the gas", "The ions of TaH₃₋ₙClₙ, in the gas", "The ions of TaHClₙ, in the gas"], "method": {"structure": "The lowest form found of the neutral, a triplet, from starts that the learned potential OrbMol-v2 proposed. It was relaxed in ωB97X-D3(BJ), in PySCF.", "cross_section": "The binary-encounter-Bethe (BEB) model of Kim and Rudd (Phys. Rev. A 50, 3954), a formula with no fitted constant, on the binding and kinetic energies of Hartree–Fock orbitals from PySCF 2.15.1. Those are in def2-TZVP. The level with the largest share (98%) of the orbital that ωB97X-D3(BJ)'s ion lacks is moved to ωB97M-V's vertical ionisation energy, as is any that lies above that, and the others keep Hartree–Fock's energies, which are often too deep. The rates depend strongly on those levels, so they're rougher than the peak. It's the total over all the ions that a collision gives, but leaves out excitation followed by autoionisation. Orbitals of like energies are listed together. Atoms beyond Ne have that basis uncontracted, and SBKJC core potentials, after Huo and Kim (Chem. Phys. Lett. 319, 576). Ionisation from those cores is left out.", "on_G₀W₀'s_levels": "The same sum, on ωB97X-D3(BJ)'s orbitals in that basis, with their binding energies from PySCF's G₀W₀ (density-fitted, by analytic continuation), and with no level moved. Each estimates a band of the photoelectron spectrum, without spin–orbit coupling, though beyond about 20 eV a real band often breaks up into satellites. Levels that DFT puts deeper than 40 eV only keep DFT's energies, and are marked so. A level's make-up is Löwdin's, in the free atoms' orbitals. Each spin has levels of its own, which only roughly stand for the ion's multiplets.", "dipole_and_polarisability": "ωB97M-V without its VV10 term, in PySCF, with all electrons in x2c-TZVPPall and diffuse functions. The polarisability is the electronic part alone, from the dipole in small static fields."}, "checks_against_measurements": ["On 1 measured peak cross section of a transition metal's compound, BEB on Hartree–Fock's levels is off by 0.30 Å² (2.0%), but that is too few to judge. BEB on G₀W₀'s levels is off by 9.7%.", "The rates, and the cross sections away from the peak, aren't checked.", "On 23 measured first photoelectron bands of transition metals' compounds (mostly closed shells), G₀W₀ is off by a mean of 0.25 eV (2.6%) and at most 0.7 eV, which passes the limit of 5% that was set beforehand. Their deeper levels aren't checked.", "On 16 measured polarisabilities (of hydrides, halides, three metallocenes and OsO4), ωB97M-V is off by a mean of 0.31 Å³ (3.6%), which passes the limit of 6% that was set beforehand, as do its trends. It had no case like this one, so this counts as unchecked."], "vertical_ionisation_energy_eV": {"ωB97M-V": 8.1, "PBE0-D3(BJ)": 8.1, "r²SCAN-D4": 8.04, "B2GP-PLYP-D3(BJ)": 7.99, "CCSD(T)": 8.05}, "Hartree–Fock_orbitals_[binding_eV,kinetic_eV,electrons]": [[9.7, 39.5, 1, "moved to the ionisation energy"], [9.8, 32.4, 1], [12.4, 19.4, 2], [13.3, 22.7, 6], [13.5, 22.3, 2], [14.1, 26.2, 2], [15.4, 24.5, 2], [29.6, 16.0, 3], [29.9, 15.2, 1], [48.4, 47.3, 2], [50.1, 45.9, 1], [51.6, 45.8, 3], [88.2, 36.1, 1], [90.0, 35.6, 1]], "BEB_cross_section_Å²": {"10 eV": 0.194, "12 eV": 0.519, "15 eV": 1.78, "20 eV": 4.71, "30 eV": 8.22, "50 eV": 10.8, "70 eV": 11.2, "100 eV": 10.7, "200 eV": 8.28, "500 eV": 4.77, "1000 eV": 2.87}, "its_peak": {"eV": 68, "Å²": 11.2}, "BEB_rate_coefficient_for_Maxwellian_electrons_m³_per_s": {"kT = 2 eV": {"value": 3.5e-16, "with_the_methods'_highest_and_lowest_ionisation_energies": [3.5e-16, 3.7e-16]}, "kT = 3 eV": {"value": 2.6e-15, "with_the_methods'_highest_and_lowest_ionisation_energies": [2.6e-15, 2.7e-15]}, "kT = 5 eV": {"value": 1.7e-14, "with_the_methods'_highest_and_lowest_ionisation_energies": [1.7e-14, 1.7e-14]}, "kT = 10 eV": {"value": 8.3e-14, "with_the_methods'_highest_and_lowest_ionisation_energies": [8.3e-14, 8.4e-14]}}, "on_G₀W₀'s_levels": {"G₀W₀_levels_[binding_eV,kinetic_eV,electrons,make-up]": [[7.9, 38.8, 1, "93% Ta 5d"], [8.6, 31.6, 1, "74% Ta 5d, 23% Ta 6s"], [11.4, 19.8, 1, "58% H 1s"], [11.8, 20.6, 1, "52% H 1s"], [12.6, 23.0, 6, "91% Cl 3p"], [12.9, 22.7, 2, "85% Cl 3p"], [13.3, 26.3, 2, "84% Cl 3p"], [14.5, 24.7, 2, "78% Cl 3p"], [25.1, 15.8, 4, "90% Cl 3s"], [44.7, 46.9, 2, "99% Ta 5p", "DFT's"], [46.2, 46.1, 4, "98% Ta 5p", "DFT's"], [80.1, 36.4, 2, "99% Ta 5s", "DFT's"]], "BEB_cross_section_Å²": {"8 eV": 0.0062, "10 eV": 0.355, "12 eV": 0.789, "15 eV": 2.58, "20 eV": 5.8, "30 eV": 9.61, "50 eV": 12.2, "70 eV": 12.5, "100 eV": 11.9, "200 eV": 9.12, "500 eV": 5.21, "1000 eV": 3.13}, "its_peak": {"eV": 66, "Å²": 12.6}, "BEB_rate_coefficient_for_Maxwellian_electrons_m³_per_s": {"kT = 2 eV": 5.3e-16, "kT = 3 eV": 3.6e-15, "kT = 5 eV": 2.1e-14, "kT = 10 eV": 9.9e-14}, "agreement": "Its first level, at 7.93 eV, is 2% below ωB97M-V's vertical ionisation energy without its spin–orbit shift. Its peak is 12% above that on Hartree–Fock's levels, and its rate at kT = 3 eV is 38% above theirs."}, "in_ωB97M-V": {"dipole_moment_D": 0.59, "mean_polarisability_Å³": 10.9}, "atoms_in_ωB97X-D3(BJ)_Å": "Ta 0.000 0.000 0.000; H -0.385 0.732 -1.553; Cl -1.817 0.104 1.374; Cl 2.155 -0.744 -0.003", "run_times": ["ωB97X-D3(BJ) relaxations of a neutral species, with its vibrations, and its single points in four functionals and with spin–orbit coupling, and its ions at that structure, its Hartree–Fock orbitals and its dipole in small fields, in PySCF (4 atoms): 741 s on 4 vCPUs (AMD EPYC).", "ωB97X-D3(BJ) single points of a neutral and its cation, with the neutral's Hartree–Fock orbitals and G0W0 levels, in PySCF (4 atoms): 27 s on 4 vCPUs (AMD EPYC)."]}